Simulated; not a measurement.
{"series": "Loss of a proton from Pd(II) with 1 × oxalate, at a net charge of q", "what_changes": "the net charge q, by protons", "about": "These values are gathered from the members' own records, and the series may have further members that aren't given here. A pair of members is compared in the methods that have both. The methods disagree on it if two put it in opposite orders, each by more than any stated margin, and it's otherwise too close to tell if one is within that margin. Signs are counted likewise. A percentage is null where the mean size is within the margin. Agreement between methods doesn't show that they're right.", "quantities": [{"quantity": "pKa, with 12 outer waters", "methods_and_checks": ["Single points in def2-TZVPD and SMD water, with any CCSD(T) in a local approximation (DLPNO) and near its basis limit, on B3LYP-D4's structures and vibrations of the lowest forms that a learned potential proposed, at 25 °C. Any CCSD(T) has ωB97M-V's outer waters. All methods share their arrangements, which scatter by about 6 kJ/mol a solute, so small differences between members may be chance. Against 183 pKa values of complexes and oxoacids that were measured, or follow from measured constants, ωB97M-V's values with 12 outer waters were 1.6 powers of ten off on average (26% of their mean size), with a mean error of −0.3. The other methods' average misses were: PBE0-D3(BJ) 2.2, r²SCAN-D4 2.6, CCSD(T) 2.1 (on 81). Between like-charged cases that differ only in the ion or the ligand, the 1548 changes were off by 55% of their measured mean size, and 90% of the 1221 of a power of ten or more had the right sign. Within one oxidation state, the 563 changes were off by 80% of their measured mean size, and 85% of the 362 of a power of ten or more had the right sign. The check of ωB97M-V, whose marks were 2 powers of ten, 50% and 85%, was missed. "], "members": [{"member": "q = +1", "note": "[Pd(C₂HO₄)(H₂O)₃]⁺ ⇌ [Pd(C₂O₄)(H₂O)₂] + H₂O + H⁺.", "ωB97M-V": -2.2, "PBE0-D3(BJ)": -4.4, "r²SCAN-D4": -4.7, "CCSD(T)": -3.4}, {"member": "q = 0", "note": "[Pd(C₂O₄)(H₂O)₂] ⇌ [Pd(C₂O₄)(OH)(H₂O)]⁻ + H⁺.", "ωB97M-V": 7.9, "PBE0-D3(BJ)": 6.8, "r²SCAN-D4": 6.8, "CCSD(T)": 8.9}], "agreement": {"margin": 0.5, "all methods": {"on_each_member's_sign": {"agree": 2, "disagree": 0}, "on_each_pair's_order": {"agree": 1, "disagree": 0}}, "PBE0-D3(BJ) against ωB97M-V": {"on_each_member's_sign": {"agree": 2, "disagree": 0}, "on_each_pair's_order": {"agree": 1, "disagree": 0}, "mean_difference": -1.65, "mean_absolute_difference_as_percent_of_the_mean_size": 32.7, "mean_absolute_difference_in_changes_between_members_as_percent_of_their_mean_size": 10.9}, "r²SCAN-D4 against ωB97M-V": {"on_each_member's_sign": {"agree": 2, "disagree": 0}, "on_each_pair's_order": {"agree": 1, "disagree": 0}, "mean_difference": -1.8, "mean_absolute_difference_as_percent_of_the_mean_size": 35.6, "mean_absolute_difference_in_changes_between_members_as_percent_of_their_mean_size": 13.9}, "CCSD(T) against ωB97M-V": {"on_each_member's_sign": {"agree": 2, "disagree": 0}, "on_each_pair's_order": {"agree": 1, "disagree": 0}, "mean_difference": -0.1, "mean_absolute_difference_as_percent_of_the_mean_size": 21.8, "mean_absolute_difference_in_changes_between_members_as_percent_of_their_mean_size": 21.8}}}, {"quantity": "pKa, with no outer waters", "methods_and_checks": ["Single points in def2-TZVPD and SMD water, with any CCSD(T) in a local approximation (DLPNO) and near its basis limit, on B3LYP-D4's structures and vibrations of the lowest forms that a learned potential proposed, at 25 °C. Each species' form was chosen by ωB97M-V, allowing for outer waters, and so needn't be its lowest without them, or in another method. Against 184 pKa values of complexes and oxoacids that were measured, or follow from measured constants, ωB97M-V's values with no outer waters were 3.7 powers of ten off on average (61% of their mean size), with a mean error of −1.6. The other methods' average misses were: PBE0-D3(BJ) 3.7, r²SCAN-D4 3.6, LC-ωPBE-D3(BJ) 3.8, CCSD(T) 4.3 (on 98). Between like-charged cases that differ only in the ion or the ligand, the 1583 changes were off by 91% of their measured mean size, and 87% of the 1256 of a power of ten or more had the right sign. Within one oxidation state, the 564 changes were off by 118% of their measured mean size, and 85% of the 363 of a power of ten or more had the right sign. The check of ωB97M-V, whose marks were 2 powers of ten, 50% and 85%, was missed. "], "members": [{"member": "q = +1", "note": "[Pd(C₂HO₄)(H₂O)₃]⁺ ⇌ [Pd(C₂O₄)(H₂O)₂] + H₂O + H⁺.", "ωB97M-V": -9.1, "PBE0-D3(BJ)": -6.8, "r²SCAN-D4": -8.4, "LC-ωPBE-D3(BJ)": -7.0, "CCSD(T)": -8.6}, {"member": "q = 0", "note": "[Pd(C₂O₄)(H₂O)₂] ⇌ [Pd(C₂O₄)(OH)(H₂O)]⁻ + H⁺.", "ωB97M-V": 4.3, "PBE0-D3(BJ)": 6.6, "r²SCAN-D4": 5.1, "LC-ωPBE-D3(BJ)": 7.0, "CCSD(T)": 6.9}], "agreement": {"margin": 0.5, "all methods": {"on_each_member's_sign": {"agree": 2, "disagree": 0}, "on_each_pair's_order": {"agree": 1, "disagree": 0}}, "PBE0-D3(BJ) against ωB97M-V": {"on_each_member's_sign": {"agree": 2, "disagree": 0}, "on_each_pair's_order": {"agree": 1, "disagree": 0}, "mean_difference": 2.3, "mean_absolute_difference_as_percent_of_the_mean_size": 34.3, "mean_absolute_difference_in_changes_between_members_as_percent_of_their_mean_size": 0.0}, "r²SCAN-D4 against ωB97M-V": {"on_each_member's_sign": {"agree": 2, "disagree": 0}, "on_each_pair's_order": {"agree": 1, "disagree": 0}, "mean_difference": 0.75, "mean_absolute_difference_as_percent_of_the_mean_size": 11.2, "mean_absolute_difference_in_changes_between_members_as_percent_of_their_mean_size": 0.7}, "LC-ωPBE-D3(BJ) against ωB97M-V": {"on_each_member's_sign": {"agree": 2, "disagree": 0}, "on_each_pair's_order": {"agree": 1, "disagree": 0}, "mean_difference": 2.4, "mean_absolute_difference_as_percent_of_the_mean_size": 35.8, "mean_absolute_difference_in_changes_between_members_as_percent_of_their_mean_size": 4.5}, "CCSD(T) against ωB97M-V": {"on_each_member's_sign": {"agree": 2, "disagree": 0}, "on_each_pair's_order": {"agree": 1, "disagree": 0}, "mean_difference": 1.55, "mean_absolute_difference_as_percent_of_the_mean_size": 23.1, "mean_absolute_difference_in_changes_between_members_as_percent_of_their_mean_size": 15.7}}}]}